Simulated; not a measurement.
{"material": "Ti(0001) on RuO₂(100) (rutile structure)", "family": "metal films on ceramics with which they would react", "design": {"metal": "Ti(0001)", "substrate": "RuO2(100)"}, "interface": "Ti(0001) on RuO₂(100) (rutile structure)", "metal_structure": "hcp", "model": "A clean film on a clean face, at 0 K. It is strained to a common cell with at least six of its atoms to a layer, and never to a smaller one or a multiple of that, even where the two lattices match, so it usually meets the face at many different sites. The work of adhesion is the work to part them, or twice the metal's surface energy if that is less. The contact angle follows from it by the Young–Dupré equation.", "method": "r²SCAN+rVV10 with PAW at 450 eV, in the DFT code. The learned potential PET-MAD searched for the face's reconstruction and the film's placing, and DFT relaxed the lowest that it found, with the ceramic's lower half held and the film's outer layers rigid. There is no dipole correction. Each material's crystal and surface energy, and an insulator's band edges, were calculated once beforehand, and aren't among this design's timed runs.", "check_against_measurements": {"summary": "This method failed its check. On 45 pairs that would react, changes in the work of adhesion were 1.3 J/m² from those of liquid drops, mostly read at second hand, where 0.45 was allowed and predicting none gives 0.94. Under half of the large changes had the right sign. The drops' works were divided by 0.78, for temperature. A real drop lies on the products of its reaction, while this film lies on the unreacted crystal. The angle was not scored, and the height and any barrier are unchecked.", "properties": {}}, "caution": "Some of these results are doubtful; see the notes after them.", "work_of_adhesion_J_per_m2": 4.81, "work_to_part_J_per_m2": 6.76, "work_to_part_before_sides_relax_J_per_m2": 9.66, "work_to_part_by_PET_MAD_J_per_m2": 6.26, "given_back_as_sides_relax_J_per_m2": {"film": 0.74, "ceramic": 2.15}, "contact_angle_degrees": 0, "metal_surface_energy_J_per_m2": 2.4, "ceramic_surface_energy_mean_of_both_faces_J_per_m2": 2.04, "first_layer_above_highest_ceramic_atom_angstrom": 0.79, "first_layer_to_nearest_ceramic_atom": {"Ti–O": {"least_angstrom": 1.89, "mean_angstrom": 1.96, "film_atoms": 13, "film_atoms_near_the_least": 13, "near_means_within_angstrom": 0.35}, "Ti–Ru": {"least_angstrom": 2.35, "mean_angstrom": 2.52, "film_atoms": 13, "film_atoms_near_the_least": 12, "near_means_within_angstrom": 0.35}}, "in_the_top_angstrom_of_a_cell_of_the_bare_face": "1 O and 1 Ru", "area_angstrom2": 97.1, "film_principal_strains": [0.0252, -0.0192], "angle_as_laid_between_film_shortest_in_plane_bond_and_face_shortest_repeat_degrees": 6.8, "k_mesh": [4, 2, 1], "crystals": ["RuO₂ is indexed in P42/mnm, with a = 4.467 Å, c = 3.104 Å, as DFT relaxed it. It started from the Crystallography Open Database's entry 9007541, which PET-MAD relaxed first."], "structure_relaxed_by_PET_MAD": {"cell_angstrom": [[-4.467, -6.208, 0.0], [8.934, -9.311, 0.0], [0.0, 0.0, 27.868]], "elements": ["O", "O", "O", "O", "O", "O", "O", "Ru", "Ru", "Ru", "Ru", "Ru", "Ru", "Ru", "O", "O", "O", "O", "O", "O", "O", "O", "O", "O", "O", "O", "O", "O", "Ru", "Ru", "Ru", "Ru", "Ru", "Ru", "Ru", "O", "O", "O", "O", "O", "O", "O", "O", "O", "O", "O", "O", "O", "O", "Ru", "Ru", "Ru", "Ru", "Ru", "Ru", "Ru", "O", "O", "O", "O", "O", "O", "O", "O", "O", "O", "O", "O", "O", "O", "Ru", "Ru", "Ru", "Ru", "Ru", "Ru", "Ru", "O", "O", "O", "O", "O", "O", "O", "Ti", "Ti", "Ti", "Ti", "Ti", "Ti", "Ti", "Ti", "Ti", "Ti", "Ti", "Ti", "Ti", "Ti", "Ti", "Ti", "Ti", "Ti", "Ti", "Ti", "Ti", "Ti", "Ti", "Ti", "Ti", "Ti", "Ti", "Ti", "Ti", "Ti", "Ti", "Ti", "Ti", "Ti", "Ti", "Ti", "Ti", "Ti", "Ti", "Ti", "Ti", "Ti", "Ti", "Ti", "Ti", "Ti", "Ti", "Ti", "Ti", "Ti", "Ti", "Ti"], "positions_angstrom": [[1.615, -12.414, 5.5], [1.615, -9.31, 5.5], [1.615, -3.102, 5.5], [1.615, -6.206, 5.5], [-2.852, -6.206, 5.5], [6.082, -12.414, 5.5], [6.082, -9.31, 5.5], [2.159, -10.862, 6.453], [2.159, -7.758, 6.453], [-2.308, -7.758, 6.453], [2.159, -4.654, 6.453], [-2.308, -4.654, 6.453], [6.626, -10.862, 6.453], [6.626, -7.758, 6.453], [3.14, -12.415, 7.292], [3.14, -9.311, 7.292], [-1.327, -9.311, 7.292], [3.14, -6.207, 7.292], [-1.327, -6.207, 7.292], [-1.327, -3.103, 7.292], [7.607, -9.311, 7.292], [0.869, -10.863, 7.823], [0.869, -7.759, 7.823], [0.869, -1.552, 7.823], [0.869, -4.655, 7.823], [5.336, -13.967, 7.823], [5.336, -10.863, 7.823], [5.336, -7.759, 7.823], [4.467, -12.415, 8.686], [4.467, -9.311, 8.686], [-0.0, -9.311, 8.686], [4.467, -6.207, 8.686], [-0.0, -6.207, 8.686], [-0.0, -3.104, 8.686], [-4.467, -6.207, 8.686], [3.598, -10.863, 9.564], [3.598, -7.76, 9.564], [-0.869, -7.76, 9.564], [3.598, -4.656, 9.564], [-0.869, -4.656, 9.564], [-0.869, -1.552, 9.564], [3.598, -13.967, 9.564], [5.793, -6.244, 10.111], [1.318, -9.337, 10.107], [1.356, -3.044, 10.117], [1.33, -6.194, 10.098], [-3.112, -6.175, 10.158], [5.819, -12.428, 10.13], [5.822, -9.352, 10.117], [2.223, -10.896, 10.941], [2.228, -7.771, 10.934], [-2.156, -7.716, 10.971], [2.272, -4.614, 10.934], [-2.154, -4.619, 10.99], [6.793, -10.906, 10.96], [6.742, -7.8, 10.935], [3.09, -12.434, 11.763], [3.104, -9.353, 11.736], [-1.294, -9.271, 11.788], [3.112, -6.204, 11.676], [-1.262, -6.16, 11.86], [-1.185, -3.091, 11.796], [7.635, -9.33, 11.771], [0.939, -10.913, 12.603], [1.016, -7.765, 12.509], [1.192, -1.452, 12.712], [1.078, -4.579, 12.453], [5.545, -13.837, 12.726], [5.683, -11.055, 12.7], [5.529, -7.896, 12.592], [4.304, -12.364, 13.385], [4.507, -9.582, 13.09], [0.008, -9.258, 13.31], [4.371, -6.371, 13.164], [0.206, -6.118, 13.191], [0.163, -3.075, 13.315], [8.937, -9.24, 13.311], [2.82, -11.223, 14.485], [3.527, -8.018, 14.172], [-0.813, -7.546, 14.355], [3.398, -4.832, 14.142], [-1.033, -4.52, 14.29], [-1.059, -1.558, 14.306], [3.149, -13.933, 14.338], [1.186, -14.196, 14.653], [1.466, -17.164, 14.755], [-2.245, -10.147, 15.293], [-1.611, -12.788, 15.251], [-1.267, -15.723, 15.332], [-1.038, -18.742, 15.79], [-5.304, -6.179, 15.57], [-5.024, -9.205, 15.633], [-4.685, -12.067, 15.517], [-4.091, -14.687, 15.708], [0.884, -11.132, 14.8], [-7.39, -10.78, 14.688], [-2.708, -7.534, 14.639], [0.447, -12.96, 17.394], [0.579, -15.888, 17.438], [-2.942, -8.8, 17.617], [-2.77, -11.678, 17.602], [-2.079, -14.456, 17.704], [-2.021, -17.202, 17.828], [2.952, -14.155, 17.922], [-5.693, -7.632, 17.895], [-5.362, -10.623, 17.904], [-5.068, -13.452, 17.9], [-0.379, -10.274, 17.632], [1.107, -18.692, 17.499], [-3.226, -5.982, 17.409], [1.288, -14.177, 20.055], [1.632, -17.042, 20.055], [-1.804, -10.118, 20.055], [-1.461, -12.983, 20.055], [-1.117, -15.848, 20.055], [-0.773, -18.713, 20.055], [-4.897, -6.059, 20.055], [-4.553, -8.924, 20.055], [-4.21, -11.79, 20.055], [-3.866, -14.654, 20.055], [0.945, -11.312, 20.055], [-6.958, -10.596, 20.055], [-2.148, -7.253, 20.055], [0.257, -12.824, 22.368], [0.601, -15.689, 22.368], [-2.835, -8.765, 22.368], [-2.492, -11.63, 22.368], [-2.148, -14.495, 22.368], [-1.804, -17.36, 22.368], [3.006, -14.018, 22.368], [-5.584, -7.572, 22.368], [-5.24, -10.436, 22.368], [-4.897, -13.302, 22.368], [-0.086, -9.959, 22.368], [0.945, -18.554, 22.368], [-3.179, -5.9, 22.368]]}, "structure_relaxed_by_DFT": {"cell_angstrom": [[-4.467, -6.208, 0.0], [8.934, -9.311, 0.0], [0.0, 0.0, 27.868]], "elements": ["O", "O", "O", "O", "O", "O", "O", "Ru", "Ru", "Ru", "Ru", "Ru", "Ru", "Ru", "O", "O", "O", "O", "O", "O", "O", "O", "O", "O", "O", "O", "O", "O", "Ru", "Ru", "Ru", "Ru", "Ru", "Ru", "Ru", "O", "O", "O", "O", "O", "O", "O", "O", "O", "O", "O", "O", "O", "O", "Ru", "Ru", "Ru", "Ru", "Ru", "Ru", "Ru", "O", "O", "O", "O", "O", "O", "O", "O", "O", "O", "O", "O", "O", "O", "Ru", "Ru", "Ru", "Ru", "Ru", "Ru", "Ru", "O", "O", "O", "O", "O", "O", "O", "Ti", "Ti", "Ti", "Ti", "Ti", "Ti", "Ti", "Ti", "Ti", "Ti", "Ti", "Ti", "Ti", "Ti", "Ti", "Ti", "Ti", "Ti", "Ti", "Ti", "Ti", "Ti", "Ti", "Ti", "Ti", "Ti", "Ti", "Ti", "Ti", "Ti", "Ti", "Ti", "Ti", "Ti", "Ti", "Ti", "Ti", "Ti", "Ti", "Ti", "Ti", "Ti", "Ti", "Ti", "Ti", "Ti", "Ti", "Ti", "Ti", "Ti", "Ti", "Ti"], "positions_angstrom": [[1.615, -12.414, 5.5], [1.615, -9.31, 5.5], [1.615, -3.102, 5.5], [1.615, -6.206, 5.5], [-2.852, -6.206, 5.5], [6.082, -12.414, 5.5], [6.082, -9.31, 5.5], [2.159, -10.862, 6.453], [2.159, -7.758, 6.453], [-2.308, -7.758, 6.453], [2.159, -4.654, 6.453], [-2.308, -4.654, 6.453], [6.626, -10.862, 6.453], [6.626, -7.758, 6.453], [3.14, -12.415, 7.292], [3.14, -9.311, 7.292], [-1.327, -9.311, 7.292], [3.14, -6.207, 7.292], [-1.327, -6.207, 7.292], [-1.327, -3.103, 7.292], [7.607, -9.311, 7.292], [0.869, -10.863, 7.823], [0.869, -7.759, 7.823], [0.869, -1.552, 7.823], [0.869, -4.655, 7.823], [5.336, -13.967, 7.823], [5.336, -10.863, 7.823], [5.336, -7.759, 7.823], [4.467, -12.415, 8.686], [4.467, -9.311, 8.686], [0.0, -9.311, 8.686], [4.467, -6.207, 8.686], [0.0, -6.207, 8.686], [0.0, -3.104, 8.686], [-4.467, -6.207, 8.686], [3.598, -10.863, 9.564], [3.598, -7.76, 9.564], [-0.869, -7.76, 9.564], [3.598, -4.656, 9.564], [-0.869, -4.656, 9.564], [-0.869, -1.552, 9.564], [3.598, -13.967, 9.564], [5.789, -6.238, 10.102], [1.318, -9.336, 10.092], [1.352, -3.041, 10.091], [1.33, -6.189, 10.08], [-3.114, -6.182, 10.125], [5.819, -12.432, 10.106], [5.809, -9.35, 10.101], [2.223, -10.888, 10.926], [2.216, -7.763, 10.91], [-2.175, -7.72, 10.946], [2.255, -4.61, 10.9], [-2.173, -4.632, 10.964], [6.751, -10.9, 10.935], [6.721, -7.8, 10.921], [3.094, -12.443, 11.738], [3.095, -9.341, 11.693], [-1.333, -9.276, 11.768], [3.099, -6.2, 11.668], [-1.286, -6.174, 11.829], [-1.246, -3.094, 11.782], [7.611, -9.342, 11.748], [0.958, -10.88, 12.608], [1.013, -7.753, 12.469], [1.16, -1.473, 12.667], [1.082, -4.569, 12.413], [5.537, -13.916, 12.654], [5.531, -10.973, 12.585], [5.487, -7.883, 12.579], [4.367, -12.428, 13.297], [4.413, -9.474, 13.176], [-0.001, -9.239, 13.286], [4.377, -6.316, 13.178], [0.219, -6.09, 13.135], [0.139, -3.067, 13.305], [8.935, -9.27, 13.269], [2.979, -11.02, 14.355], [3.392, -7.914, 14.105], [-0.88, -7.477, 14.324], [3.398, -4.795, 14.138], [-1.147, -4.432, 14.292], [-1.154, -1.545, 14.275], [3.152, -13.947, 14.308], [1.199, -14.052, 14.623], [1.389, -17.119, 14.612], [-2.293, -10.08, 15.255], [-1.57, -12.678, 15.252], [-1.289, -15.574, 15.359], [-1.083, -18.654, 15.646], [-5.397, -6.16, 15.549], [-5.062, -9.125, 15.651], [-4.65, -11.936, 15.423], [-4.087, -14.612, 15.598], [0.982, -11.056, 14.732], [-7.466, -10.78, 14.638], [-2.761, -7.518, 14.592], [0.329, -12.926, 17.448], [0.553, -15.791, 17.492], [-3.009, -8.756, 17.613], [-2.811, -11.622, 17.587], [-2.196, -14.436, 17.686], [-2.042, -17.227, 17.75], [2.893, -14.104, 17.836], [-5.739, -7.597, 17.868], [-5.425, -10.598, 17.842], [-5.113, -13.396, 17.819], [-0.388, -10.193, 17.606], [0.955, -18.613, 17.546], [-3.356, -5.93, 17.509], [1.222, -14.158, 20.007], [1.565, -17.023, 20.007], [-1.871, -10.1, 20.007], [-1.527, -12.965, 20.007], [-1.184, -15.83, 20.007], [-0.84, -18.695, 20.007], [-4.963, -6.041, 20.007], [-4.62, -8.906, 20.007], [-4.276, -11.771, 20.007], [-3.932, -14.636, 20.007], [0.878, -11.293, 20.007], [-7.025, -10.577, 20.007], [-2.214, -7.235, 20.007], [0.191, -12.805, 22.32], [0.534, -15.67, 22.32], [-2.902, -8.747, 22.32], [-2.558, -11.612, 22.32], [-2.214, -14.477, 22.32], [-1.871, -17.342, 22.32], [2.94, -13.999, 22.32], [-5.65, -7.553, 22.32], [-5.307, -10.418, 22.32], [-4.963, -13.283, 22.32], [-0.153, -9.94, 22.32], [0.878, -18.536, 22.32], [-3.245, -5.882, 22.32]]}, "work_of_adhesion_is_capped": "The calculated work to part is larger than the metal's own work of cohesion, so the work of adhesion is the latter. The work to part is the interface's, and a margin of under about 0.1 J/m² doesn't settle which would break first.", "notes_on_the_results": {"known_limit": "There is no Hubbard U, and no spin unless the metal is a magnet, so the oxide's metal ions at the cut face may be poorly described. ", "warnings": ["The ceramic's top, from which the height is taken, is at its highest O, and 0.23 Å above the bare face's. Of the atoms in its outer 1 Å, 5 of 7 O have risen by 0.15 to 0.23 Å and 3 of 7 Ru have risen by 0.11 to 0.13 Å. The rest have kept their heights within 0.1 Å.", "The ceramic itself would cleave for less than the work of adhesion, at 4.09 J/m².", "By PET-MAD's energies of known phases, these two would react, by 1.63 eV an atom. This is their contact before any new phase has grown."]}, "run_times": ["search of a film's placings with PET-MAD (136 atoms): 221 s on 16 vCPUs (AMD EPYC).", "r²SCAN+rVV10 relaxation of a slab, 5 runs (52 to 136 atoms): 57 to 1,372 s each on 16 vCPUs (Intel Xeon)."]}